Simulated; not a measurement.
{"formula": "Na4GeO4", "space_group": "P-1", "property": "point defect", "of": {"defect": "Ni on Ge's site"}, "method": {"name": "r²SCAN supercell at one k-point, searched from several starting structures in PBEsol, relaxed in VASP, given its energies by single points in our DFT code, corrected for its size, and set against HSE06's band edges", "program": "VASP 6.6.1 for the supercells' structures, with our DFT code for their energies, our DFT code for the band edges and the permittivity, and pydefect 0.10.1 for the correction", "known_error": "Twenty-nine levels of Ti to Cu, nearly all in tetrahedral semiconductors, were 0.2 eV from measured ones on average, but both in gaps of over 3.5 eV were 0.8 too high; formation energies were 0.5 eV off for Schottky and Frenkel pairs, nearly all in halides, and a like calculation of neutral oxygen vacancies was 0.8 eV off. All those tests but the oxygen vacancies' had VASP's energies for the supercells, and not our DFT code's. The cells weren't relaxed again in our DFT code, which would usually change the energies only slightly. A capture's relaxation and emission peak are more sensitive to that."}, "notes": ["Charges from +2 to −4 were calculated, in a supercell of 72 atoms whose images lie 10.6 Å apart. There, at one mean-value k-point, away from Γ, VASP relaxed 35 defect structures with PBEsol, and then, with r²SCAN, the best at each charge that the defect held. A relaxation stops, often at its first step in the second functional, once it is predicted to gain under 4 meV more in the first or 8 meV in the second, and that gain is counted. One that runs out of steps may have up to 50 meV left. The size correction (after Kumagai and Oba) uses a static permittivity of 5.8 to 7.2 by axis.", "Where Ni has a partly filled d or f shell, its levels are less sure, since r²SCAN misplaces such a shell.", "The remaining notes are on the crystal's structure and ground state.", "The gap in r²SCAN is typically 20 to 30% too narrow, by our tests."], "caution": "Some of these results are doubtful; see the notes after them.", "structure": {"cell": {"a": 5.664, "b": 5.673, "c": 8.563, "alpha": 81.3, "beta": 71.41, "gamma": 68.08}, "sites": [["Na", "2i", 0.0197, 0.2661, 0.4353], ["Na", "2i", 0.1065, 0.7288, 0.1792], ["Na", "2i", 0.2593, 0.2432, 0.013], ["Na", "2i", 0.4483, 0.2399, 0.6038], ["Ge", "2i", 0.343, 0.721, 0.755], ["O", "2i", 0.1401, 0.5305, 0.8047], ["O", "2i", 0.2042, 0.9741, 0.6239], ["O", "2i", 0.3373, 0.4702, 0.3613], ["O", "2i", 0.3518, 0.846, 0.9273]], "relaxed_in": "r²SCAN", "starting_structure": "a calculated one from the Materials Project"}, "values": {"host_band_gap_eV": 4.66, "stable_charges": [1, 0, -1], "transition_levels": [{"charges": "+1/0", "above_valence_band_eV": 1.19, "below_conduction_band_eV": 3.47}, {"charges": "0/-1", "above_valence_band_eV": 2.73, "below_conduction_band_eV": 1.93}], "formation_energy_with_fermi_level_at_valence_band_top_eV": {"+2": -0.7, "+1": -0.84, "0": 0.35, "-1": 3.07, "-2": 8.39}, "formation_energy_with_fermi_level_in_mid_gap_eV": 0.35, "growth_for_these_energies": {"favours_the_defect": "most", "chemical_potentials_from_elements_at_0_K_eV": {"Ni": -1.94, "Ge": -6.42}, "in_equilibrium_with": ["O₂ gas at 1000 K and 1 bar", "solid Na₅NiO₄ from the Materials Project", "solid Na₂NiO₃ from the Materials Project"]}, "unpaired_electrons": {"+1": 5, "0": 4, "-1": 3}, "capture_of_a_carrier": {"charge_before": -1, "captures": "hole", "zero_phonon_line_eV": 2.72, "relaxation_energy_eV": 0.82, "mean_phonon_energy_meV": 57, "huang_rhys_factor": 14.2, "classical_barrier_to_nonradiative_capture_eV": 1.11, "emission_peak_if_radiative_eV": 1.91, "emission_width_at_300_K_eV": 0.57}}, "ground_state": {"method": "r²SCAN", "program": "our DFT code", "energy_above_hull_meV_per_atom": 0, "magnetic_order": "none"}, "notes_on_the_results": {"notes": ["Aligned by the mean electrostatic potential, HSE06's valence-band top lies 0.80 eV below r²SCAN's, and its conduction-band bottom 0.26 eV above r²SCAN's, whose gap is 3.60 eV with the supercell's settings. Unless it is said below, a deep level stays put while those edges move, so its depth changes by that edge's shift.", "The formation energies and levels are from single points in our DFT code with r²SCAN, at the same k-point, on the structures that VASP relaxed: the perfect cell's and the defect's at charges of +2, +1, 0, −1, −2 and −4. The elements' energies are our DFT code's too, as the chemical potentials are. The structures, the spins, the orbitals that decide which states count and the relaxation that follows a capture are VASP's. So are r²SCAN's own gap and band edges above, and the energy by which the perfect crystal traps a carrier, which therefore compares only roughly with the energies here. Any other structure's energy is VASP's, plus the two codes' difference at the nearest of those charges.", "At a charge of −1, with three unpaired electrons and 67% of the atoms' spin on one Ni, it has 4 O at 1.82 to 1.88 Å, where Ge had 4 O at 1.75 to 1.78 Å. At a charge of 0, with four unpaired electrons and 55% of the atoms' spin on one Ni, it has 4 O at 1.79 to 1.83 Å, where Ge had 4 O at 1.75 to 1.78 Å. At a charge of +1, with five unpaired electrons and 47% of the atoms' spin on one Ni, it has 4 O at 1.75 to 1.78 Å, where Ge had 4 O at 1.75 to 1.78 Å.", "At a charge of −1 the defect can capture a hole from the valence-band top, which frees 2.72 eV. The atoms then move, by 1.6 amu^½ Å in mass-weighted distance, and give 0.82 eV to phonons, so the emission peaks at 1.91 eV. Of that relaxation, 0.47 eV is the correction for the cell's size, mostly for the ions' polarisation beyond it. The motion and its forces are only those within the cell. By the forces that set off that motion, the phonons' mean energy is 57 meV, and so the Huang–Rhys factor is 14. That makes the band 0.51 eV wide at half its height in the cold, and 0.57 eV at 300 K. The two states' parabolas cross 1.1 eV up, which is the classical barrier to capture without light. Any error in HSE06's gap passes into these energies. Stiff modes rule the phonons' mean energy, so the Huang–Rhys factor is a lower bound. This isn't the light of a transition within Ni's own d or f shells, which wasn't calculated. The hole is taken from its band's edge, though by this method it first traps itself in this crystal, by 0.87 eV, which would lower the zero-phonon line by as much. In our tests in GaN, this method's emission peaks were 0.15 to 0.9 eV too low.", "These numbers aren't settled, and are only for information. With the Fermi level at the valence-band top, the formation energy came out at 23.16 eV at a charge of −4.", "O₂ is taken as no richer than at 1000 K and 1 bar, and all else is at 0 K. With the Fermi level less than 0.84 eV above the valence-band top, or less than 1.58 eV below the conduction-band bottom, its energy is below zero, so it would form until it had pushed the Fermi level back.", "Only the nearest neighbours are listed, so longer bonds may be left out. HSE06 often makes so wide a gap too narrow, by a few tenths of an eV or, in the widest, by over 2 eV, so levels may lie further from one edge or both than is given, and one just inside the true gap may be missed. The edges' error also passes into the formation energies of charged states, and of those with a shallow or localised carrier."]}, "run_times": {"this_property": ["Our DFT code, r²SCAN single point, 8 runs: from 12 s (72 atoms, 1 k-point) to 61 s (72 atoms, 1 k-point, spin-polarised) on 4 vCPUs, summing to 4.7 min.", "Our DFT code, HSE06 single point with band energies (18 atoms, 24 k-points, bands at 2 k-points): 78 s on 16 vCPUs (AMD EPYC).", "Our DFT code, r²SCAN single point with band energies (18 atoms, 75 k-points, bands at 4 k-points): 7 s on 16 vCPUs (AMD EPYC).", "Our DFT code, r²SCAN DFPT Γ-point phonons, permittivity and Born charges with their ground state (18 atoms, 48 k-points, further k-points of its own for the field's response): 52 s on 16 vCPUs (AMD EPYC).", "pydefect, finite-size charge corrections, 40 runs: 2 to 4 s each on 4 vCPUs, summing to 1.7 min.", "Its runs, timed or not, include those on the perfect crystal, and any on an element, but not those behind its hull of competing phases."]}}